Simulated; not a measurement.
{"formula": "PtAu5", "space_group": "Cmmm", "property": "Mössbauer parameters", "of": {"nucleus": "197Au"}, "method": {"name": "r²SCAN", "program": "dft", "known_error": "Those of linear gold(I) were 11 to 38% too small, and those of square-planar gold(III) up to 1.9 mm/s off, most of all where the measured one is near zero."}, "notes": ["Spin–orbit coupling is left out, which can move the gradients at and beside Pt and Au. In our tests it moved some heavy elements' by next to nothing, and Bi's in Bi₂Se₃ by over half.", "Where the asymmetry is near 1, the signs and Vzz's axis say little."], "caution": "Some of these results are doubtful; see the notes after them.", "structure": {"cell": {"a": 4.893, "b": 8.666, "c": 4.884}, "sites": [["Pt", "2a", 0, 0, 0], ["Au", "2c", 0.5, 0, 0.5], ["Au", "4i", 0, 0.3328, 0], ["Au", "4j", 0, 0.1645, 0.5]], "relaxed_in": "r²SCAN", "starting_structure": "a calculated one from the Alexandria database"}, "values": {"sites": {"Au1": {"isomer_shift_mm_per_s": null, "quadrupole_splitting_mm_per_s": -0.04}, "Au2": {"isomer_shift_mm_per_s": null, "quadrupole_splitting_mm_per_s": 0.74, "Vzz_1e21_V_per_m2": 6.15, "asymmetry": 0.95, "Vzz_axis": "along c"}, "Au3": {"isomer_shift_mm_per_s": null, "quadrupole_splitting_mm_per_s": 0.52, "Vzz_1e21_V_per_m2": 4.88, "asymmetry": 0.25, "Vzz_axis": "along a"}}}, "ground_state": {"method": "r²SCAN", "program": "dft", "energy_above_hull_meV_per_atom": 30, "magnetic_order": "none"}, "notes_on_the_results": {"notes": ["The parameters are for atoms at rest. Velocities are for the γ ray of 77.3 keV. The splitting has the sign of eQVzz, for the ground level's tabulated quadrupole moment Q of +547 mb (Stone, IAEA, INDC(NDS)-0833, 2021). A site's number counts its element's sites in the structure's order.", "At Au1 the isomer shift comes out as −0.83 mm/s.", "At Au1, a coarser mesh of k-points changes the quadrupole splitting by 0.02 mm/s.", "So its gradient, in 10²¹ V/m², isn't given as a value: Vzz = −0.39 along b (towards a neighbouring Au) and η = 0.49.", "At Au2 the isomer shift comes out as −0.35 mm/s.", "At Au3 the isomer shift comes out as −0.47 mm/s.", "By Löwdin's projections in the DFT code, Au1's d orbitals hold 9.77 electrons, and dxy + dx²−y² − (dxz + dyz)/2 − dz² is +0.01, with z along the axis of Vzz; Au2's d orbitals hold 9.74 electrons, and dxy + dx²−y² − (dxz + dyz)/2 − dz² is −0.02, with z along the axis of Vzz; Au3's d orbitals hold 9.75 electrons, and dxy + dx²−y² − (dxz + dyz)/2 − dz² is −0.02, with z along the axis of Vzz. These counts move charge from anions to cations, so they compare only between sites with like neighbours, and to about 0.03 electron. A positive imbalance makes Vzz more positive, but uneven p orbitals, which aren't counted, often outweigh it.", "The isomer shift is against a source in Pt, from the density at the nucleus by a straight line that is fitted to the measured shifts of 12 sites. It misses those by nearly a fifth of their range, so the shift isn't given as a value.", "The remaining notes are on the crystal's structure and ground state.", "Another structure of this formula, one from Alexandria in space group Cmmm too but with its atoms arranged differently, lies 16 meV per atom below the crystal."]}, "run_times": {"this_property": ["r²SCAN single point with electric field gradients (6 atoms, 3,888 k-points): 54 s on 4 vCPUs (Intel Xeon).", "r²SCAN single point with electric field gradients on a coarser k-mesh as a check (6 atoms, 1,944 k-points): 1.8 min on 4 vCPUs (Intel Xeon).", "r²SCAN single point (6 atoms, 800 k-points): 23 s on 4 vCPUs (AMD EPYC).", "Together these used 12 vCPU-minutes."]}}